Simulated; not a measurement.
{"formula": "Ni5Ge", "space_group": "C2/m", "property": "magnetic ground state among collinear orders", "method": {"name": "r²SCAN", "program": "dft", "known_error": "On metals of V to Ni other than oxides and halides in our tests, it told rightly whether a magnet has a net moment or is an antiferromagnet in 82 of 96, made strong magnets' net moments 14% too large on average, and gave moments to 13 of 22 that have no magnetic order. Its competing phases and elements may have used one too. Put on one zero, their energies agreed within 0.13 meV per atom in nine of ten, but about one magnetic run in fifty ended in another state."}, "notes": ["The moments are spins alone, and a site's is that within a sphere whose radius is about 0.4 of its atom's shortest bond.", "A label such as Ni1 counts that element's sites, in the structure's order.", "Moments that are too large can reverse the polarisation's sign, as they do in iron.", "In our tests r²SCAN made most magnetic metals' net moments too large, a few by over half. A weak moment can be several times too large, and even a large one may not be real."], "caution": "Some of these results are doubtful; see the notes after them.", "values": {"magnetic_order": "ferromagnetic", "kind_of_order_is_decided_in_this_method": true, "net_moment_μB_per_formula_unit": 1.86, "magnetisation_T": 0.33, "site_moments_μB": {"Ni1": 0.5, "Ni2": 0.31, "Ni3": 0.48}, "spin_polarisation_at_fermi_level_percent": -55, "list_of_orders": [{"order": "parallel spins", "energy_meV_per_magnetic_atom": 0}, {"order": "spins opposed in none of the Ni1–Ni3 pairs at 2.47 Å, none of the Ni3–Ni3 pairs at 2.49 Å, all of the Ni2–Ni2 pairs at 2.51 Å and none of the Ni1–Ni1 pairs at 3.55 Å", "energy_meV_per_magnetic_atom": 6.4}, {"order": "spins opposed in 1/3 of the Ni1–Ni3 pairs at 2.47 Å, all of the Ni3–Ni3 pairs at 2.49 Å and none of the Ni1–Ni1 pairs at 3.55 Å (0.2 μB on only 3/5 of the Ni)", "energy_meV_per_magnetic_atom": 15.9}]}, "structure": {"cell": {"a": 7.762, "b": 3.553, "c": 4.955, "beta": 107.41}, "sites": [["Ni", "2a", 0, 0, 0], ["Ni", "4i", 0.3324, 0, 0.6681], ["Ni", "4i", 0.3344, 0, 0.1627], ["Ge", "2c", 0, 0, 0.5]], "relaxed_in": "r²SCAN", "starting_structure": "a calculated one from the Alexandria database"}, "ground_state": {"method": "r²SCAN", "program": "dft", "energy_above_hull_meV_per_atom": 42}, "notes_on_the_results": {"notes": ["By their coarse meshes of k-points, the list's energies can be several meV off.", "The polarisation is averaged over about 0.1 eV, and is negative since it favours the minority spin.", "This is the lowest state found from 26 collinear starts. The list's distances and energies, per Ni, are from rougher runs with fewer k-points, on the structure relaxed from parallel spins. With the two compared states relaxed and with the full k-points, the best other state lies 5.5 meV per Ni higher. The list leaves out further states, from +16.1 up."]}}